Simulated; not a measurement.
{"formula": "BaCaPd2As2", "space_group": "P-3m1", "property": "Bader charges", "method": {"name": "r²SCAN, with Bader's analysis of the density", "program": "our DFT code", "known_error": "In our tests on over 100 crystals, our DFT code's and VASP's mean charges of an element differed by 0.01 e in the median, and by about 0.3 e at most, in perchlorates, where our DFT code's match a calculation with all the electrons."}, "notes": ["A Bader charge is not an oxidation state: in a salt it's usually smaller, and in an alloy it also counts how the atoms share the space.", "Our own script averages the atoms' charges, and gives any maximum of the density on a bond between two like atoms of a non-metal or metalloid to those atoms.", "Electrons between the atoms, as in an electride, count as an atom's unless the density has a maximum there."], "structure": {"cell": {"a": 4.294, "c": 8.896}, "sites": [["Ba", "1a", 0, 0, 0], ["Ca", "1b", 0, 0, 0.5], ["Pd", "2d", "1/3", "2/3", 0.2757], ["As", "2d", "1/3", "2/3", 0.7308]], "relaxed_in": "r²SCAN", "starting_structure": "a calculated one from the Alexandria database"}, "values": {"mean_charges_e": {"Ba": 1.31, "Ca": 1.46, "Pd": -0.58, "As": -0.81}, "mean_basin_volumes_Å3": {"Ba": 26.7, "Ca": 13.9, "Pd": 24.0, "As": 26.7}}, "ground_state": {"method": "r²SCAN", "program": "our DFT code", "energy_above_hull_meV_per_atom": 7, "magnetic_order": "none"}, "run_times": {"this_property": ["Our DFT code, r²SCAN single point with Bader charges (6 atoms, 882 k-points): 18 s on 4 vCPUs (AMD EPYC)."]}}